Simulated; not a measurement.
{"formula": "Sr2GdPaO6", "space_group": "Fm-3m", "property": "relaxed structure and formation energy", "method": {"name": "r²SCAN", "program": "dft", "known_error": "On compounds of Pa to Cm in our tests, with or without rVV10, it missed over 50 measured formation enthalpies by 0.07 to 0.08 eV per atom and 147 volumes by 2.2% on average. Its competing phases and elements may have used any of our builds. Put on one zero, their energies agreed within 0.13 meV per atom in nine of ten, but about one magnetic run in fifty ended in another state."}, "notes": ["A learned potential took the relaxation's first steps, and DFT finished it. No distortion of lower symmetry was looked for, except any that an order of spins or orbitals brings, so the crystal may be unstable against one.", "The values with spin–orbit coupling rest on a further run, with no atom moved and the spins started along c. All the others leave it out. With Pa to Cm we haven't tested the coupling's effect on the formation energy against measurement, and it can differ much between functionals and between programs.", "The hull is built from a list of measured and predicted phases of these elements, in the same method. Most of those were relaxed by a learned potential and then loosely by DFT, which in a few left the potential's cell as it was.", "In our tests the cohesive energies of Th to Cm missed by up to 1 eV per atom.", "Our list of phases has no other structure of this formula, so none was compared.", "Few compounds of Pa have been made, so a missing competing phase is likelier than usual.", "Protactinium has no stable isotope, so this crystal is radioactive.", "Its gap is called direct or indirect in the zone of the magnetic cell, which is twice as large as the crystal's primitive cell and folds its bands.", "The gap in r²SCAN is typically 20 to 30% too narrow, by our tests.", "With spin–orbit coupling a gap in r²SCAN is usually too narrow, so it needn't be nearer the real one than the gap without.", "r²SCAN can choose the wrong magnetic order, or give one to a crystal that really has none."], "caution": "Some of these results are doubtful; see the notes after them.", "structure": {"cell": {"a": 8.777}, "sites": [["Sr", "8c", 0.25, 0.25, 0.25], ["Gd", "4a", 0, 0, 0], ["Pa", "4b", 0.5, 0.5, 0.5], ["O", "24e", 0.2548, 0, 0]], "relaxed_in": "r²SCAN", "before_relaxation": {"source": "a guess, made by putting other elements into a known structure and scaling its cell", "space_group": "Fm-3m", "cell": {"a": 8.797}, "sites": [["Sr", "8c", 0.25, 0.25, 0.25], ["Gd", "4a", 0, 0, 0], ["Pa", "4b", 0.5, 0.5, 0.5], ["O", "24e", 0.2557, 0, 0]]}}, "values": {"formation_energy_eV_per_atom": -3.425, "energy_above_hull_meV_per_atom": 157, "cohesive_energy_eV_per_atom": 6.53, "band_gap_eV": 3.42, "gap_is_direct": false, "least_direct_gap_eV": 3.52, "density_g_per_cm3": 6.48, "volume_Å3_per_atom": 16.9, "magnetic_order": "antiferromagnetic", "kind_of_order_is_decided_in_this_method": false, "net_moment_μB_per_formula_unit": 0.0, "formation_energy_with_spin_orbit_eV_per_atom": -3.438, "band_gap_with_spin_orbit_eV": 3.14, "dimensions_of_bonding": 3, "is_polar": false, "nearest_neighbours_Å": {"Pa–O": 2.15, "Gd–O": 2.24, "Sr–O": 3.1}, "neighbours": {"Sr": "12 O at 3.10 Å [SrO₁₂ cuboctahedron]", "Gd": "6 O at 2.24 Å [GdO₆ octahedron]", "Pa": "6 O at 2.15 Å [PaO₆ octahedron]", "O": "1 Pa at 2.15 Å, 1 Gd at 2.24 Å and 4 Sr at 3.10 Å"}, "shortest_distances_of_other_pairs_Å": {"Sr–Gd": 3.8, "Sr–Pa": 3.8}, "lowest_mixture_of_other_formulas": [{"formula": "Sr4Pa2O9", "space_group": "P2_1/c", "share_of_atoms": 0.75, "formation_energy_eV_per_atom": -3.536, "structure_is_by_analogy": true}, {"formula": "Gd2O3", "space_group": "Ia-3", "share_of_atoms": 0.25, "formation_energy_eV_per_atom": -3.722, "structure_is_from": "the Materials Project"}], "energy_above_that_mixture_meV_per_atom": 157}, "notes_on_the_results": {"notes": ["The lowest orders that were compared lie within 1 meV per magnetic atom of each other, so in this method the crystal would order only below about 10 K, if at all, unless other pairs of spins couple more strongly.", "Through its 12 O, Sr shares faces with 6 Sr, 4 Gd and 4 Pa, and corners with 12 Sr. Through its 6 O, Gd shares faces with 8 Sr, and corners with 6 Pa. Through its 6 O, Pa shares faces with 8 Sr, and corners with 6 Gd.", "The formation energy is relative to fcc Sr (ferromagnetic in r²SCAN, unlike the real metal; the moments lower that metal by about 8 meV per Sr atom), ferromagnetic hcp Gd, tetragonal Pa and O₂ molecules.", "The magnetic order is undecided, since the lowest states are too close to rank with confidence.", "The gap depends on the order: in r²SCAN and on the same k-points, another state, with a net moment of 7.0 μB per formula unit, has a gap that is 0.07 eV narrower."]}, "run_times": {"relaxation_and_ground_state": ["The learned potential PET-OMat, first guess at the structure, which DFT may not use (10 atoms): 9 s on 4 vCPUs (Intel Xeon).", "r²SCAN single point, 5 runs (spin-polarised): from 6 s (10 atoms, 4×4×4 k-mesh, light settings) to 14 s (20 atoms, 32 k-points, light settings) on 4 vCPUs, summing to 52 s.", "r²SCAN single point (20 atoms, 108 k-points, spin-polarised): 24 s on 16 vCPUs (Intel Xeon).", "r²SCAN relaxation (10 atoms, 4×4×4 k-mesh, spin-polarised, 5 steps): 24 s on 4 vCPUs (Intel Xeon).", "r²SCAN single point with band energies, 7 runs (20 atoms, spin-polarised): from 11 s (108 k-points, bands at 6 k-points) to 39 s (108 k-points, bands at 7 k-points) on 16 vCPUs (Intel Xeon), summing to 2.3 min.", "r²SCAN+SOC single point with band energies, 2 runs (20 atoms, 36 k-points): 35 s (bands at 12 k-points) and 44 s (with a search for the band edges over many further k-points) on 16 vCPUs (Intel Xeon).", "Together these used 70 vCPU-minutes."]}}